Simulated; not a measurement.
{"formula": "NiPd3Sb8", "space_group": "R-3", "property": "relaxed structure and formation energy", "method": {"name": "r²SCAN", "program": "dft", "known_error": "On compounds other than oxides and halides in our tests, it missed measured formation enthalpies by 0.06 eV per atom and volumes by 1.6% on average. Its competing phases and elements may have used any of our builds. Put on one zero, their energies agreed within 0.13 meV per atom in nine of ten, but about one magnetic run in fifty ended in another state."}, "notes": ["A learned potential took the relaxation's first steps, and DFT finished it. No distortion of lower symmetry was looked for, except any that an order of spins or orbitals brings, so the crystal may be unstable against one.", "The values with spin–orbit coupling rest on a further run, with no atom moved. All the others leave it out.", "The hull is built from a list of measured and predicted phases of these elements, in the same method. Most of those were relaxed by a learned potential and then loosely by DFT, which in a few left the potential's cell as it was.", "In our tests the cohesive energies of 22 transition metals missed by 0.4 eV per atom on average, and a compound carries its elements' errors in proportion.", "The states at the Fermi level are averaged over about 0.1 eV.", "A label such as Sb1 counts that element's sites, in the structure's order.", "Our list of phases has no other structure of this formula, so none was compared."], "structure": {"cell": {"a": 9.124, "c": 11.235}, "sites": [["Ni", "3a", 0, 0, 0], ["Pd", "9e", 0.5, 0, 0], ["Sb", "6c", 0, 0, 0.3744], ["Sb", "18f", 0.0022, 0.2439, 0.1215]], "relaxed_in": "r²SCAN", "before_relaxation": {"source": "a guess, made by putting other elements into another crystal's structure, and relaxing or resizing it with learned potentials", "space_group": "R-3", "cell": {"a": 9.118, "c": 11.229}, "sites": [["Ni", "3a", 0, 0, 0], ["Pd", "9e", 0.5, 0, 0], ["Sb", "6c", 0, 0, 0.3742], ["Sb", "18f", 0.002, 0.2433, 0.1214]]}}, "values": {"formation_energy_eV_per_atom": -0.293, "energy_above_hull_meV_per_atom": 13, "cohesive_energy_eV_per_atom": 3.4, "band_gap_eV": 0.0, "states_at_fermi_level_per_eV_per_atom": 0.3, "unenhanced_sommerfeld_coefficient_mJ_per_K2_per_mol_of_atoms": 0.7, "density_g_per_cm3": 8.31, "volume_Å3_per_atom": 22.5, "magnetic_order": "none", "formation_energy_with_spin_orbit_eV_per_atom": -0.29, "band_gap_with_spin_orbit_eV": 0.0, "states_at_fermi_level_with_spin_orbit_per_eV_per_atom": 0.29, "dimensions_of_bonding": 3, "is_polar": false, "nearest_neighbours_Å": {"Ni–Sb": 2.6, "Pd–Sb": 2.67}, "neighbours": {"Ni": "6 Sb at 2.60 Å [octahedron, angles 85 to 95°]", "Pd": "6 Sb (2 at 2.67 and 4 at 2.71 Å) [octahedron, angles 84 to 96°]", "Sb1": "3 Pd at 2.67 Å and 1 Sb at 2.82 Å", "Sb2": "1 Ni at 2.60 Å, 2 Pd at 2.71 Å and 1 Sb at 2.86 Å"}, "lowest_mixture_of_other_formulas": [{"formula": "PdSb2", "space_group": "Pa-3", "share_of_atoms": 0.75, "formation_energy_eV_per_atom": -0.344, "structure_is_from": "the Materials Project"}, {"formula": "NiSb2", "space_group": "Pnnm", "share_of_atoms": 0.25, "formation_energy_eV_per_atom": -0.193, "structure_is_from": "the Materials Project"}], "energy_above_that_mixture_meV_per_atom": 13}, "notes_on_the_results": {"notes": ["The formation energy is relative to ferromagnetic fcc Ni, fcc Pd (ferromagnetic in r²SCAN, unlike the real metal; the moments lower that metal by about 10 meV per Pd atom) and rhombohedral Sb.", "The relaxed crystal is itself among the listed phases, one built by analogy with a form of Pd₃AuSb₈.", "No lower state came from starting with parallel spins."]}, "run_times": {"relaxation_and_ground_state": ["The learned potential PET-OMat, first guess at the structure, which DFT may not use (12 atoms): 9 s on 4 vCPUs (AMD EPYC).", "r²SCAN single point, 2 runs (12 atoms): 11 s (32 k-points, spin-polarised) and 13 s (128 k-points, light settings) on 4 vCPUs (AMD EPYC).", "r²SCAN single point, 3 runs (12 atoms): from 7 s (128 k-points, spin-polarised, light settings) to 13 s (432 k-points) on 16 vCPUs (AMD EPYC), summing to 28 s.", "r²SCAN relaxation (12 atoms, 128 k-points, 5 steps): 17 s on 16 vCPUs (AMD EPYC).", "r²SCAN single point with band energies (12 atoms, 196 k-points, bands at 148 k-points): 18 s on 16 vCPUs (AMD EPYC).", "r²SCAN single point with density of states (12 atoms, 81 k-points, 648-point k-mesh for the density of states): 14 s on 16 vCPUs (AMD EPYC).", "r²SCAN+SOC single point with density of states (12 atoms, 81 k-points, 648-point k-mesh for the density of states): 41 s on 16 vCPUs (AMD EPYC).", "Together these used 34 vCPU-minutes."]}}